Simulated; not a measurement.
{"formula": "C9H8MnO8", "space_group": "P-1", "property": "magnetic ordering temperature, exchange couplings and magnons", "method": {"name": "r²SCAN+rVV10 fit to collinear orders' energies, with a classical Monte Carlo", "program": "The DFT code and UppASD 6.0.2", "known_error": "On insulators in our tests, it came within a quarter of the measured ordering temperature for 8 of 17, and was mostly too high."}, "notes": ["The couplings are from the energies of collinear orders, with the relaxed crystal held. 18 runs were made, in cells of up to 104 atoms. The k-meshes have 12 to 24 points.", "The Curie–Weiss temperature is much rougher than an ordering temperature, and can have the wrong sign where couplings compete.", "A coupling's neighbours are the number of such pairs that an atom of its first site has, on average.", "With the same couplings, quantum spins S would have mean-field and Curie–Weiss temperatures (S + 1)/S times as large as these classical ones.", "For Cr, Mn, Fe and Ni, r²SCAN's couplings are about 1.2 to 2.2 times too strong (judging by Alaei et al., arXiv:2504.15764). Classical spins order too low, which partly hides that in the temperature.", "The remaining notes are on the crystal's structure and ground state.", "Without a U, the gap in r²SCAN+rVV10 of a compound with moments on an open d shell can be several times too narrow.", "r²SCAN+rVV10 can choose the wrong magnetic order, or give one to a crystal that really has none."], "caution": "Some of these results are doubtful; see the notes after them.", "structure": {"cell": {"a": 6.254, "b": 7.275, "c": 10.69, "alpha": 91.67, "beta": 99.17, "gamma": 100.49}, "sites": [["Mn", "2i", 0.2344, 0.377, 0.4189], ["H", "2i", 0.1861, 0.5522, 0.9008], ["H", "2i", 0.2577, 0.8928, 0.9556], ["H", "2i", 0.2553, 0.9584, 0.3203], ["H", "2i", 0.3288, 0.7382, 0.2031], ["H", "2i", 0.3488, 0.1201, 0.1419], ["H", "2i", 0.3366, 0.7137, 0.5768], ["H", "2i", 0.3995, 0.7508, 0.442], ["H", "2i", 0.5103, 0.969, 0.3186], ["C", "2i", 0.106, 0.3569, 0.6796], ["C", "2i", 0.1185, 0.9488, 0.7149], ["C", "2i", 0.1585, 0.2837, 0.8079], ["C", "2i", 0.1774, 0.0964, 0.8227], ["C", "2i", 0.2018, 0.408, 0.9139], ["C", "2i", 0.2442, 0.0379, 0.9435], ["C", "2i", 0.2706, 0.3498, 0.0342], ["C", "2i", 0.2928, 0.1638, 0.0484], ["C", "2i", 0.3242, 0.4831, 0.1464], ["O", "2i", 0.0193, 0.5, 0.6722], ["O", "2i", 0.0857, 0.1083, 0.3252], ["O", "2i", 0.1583, 0.2714, 0.5881], ["O", "2i", 0.2704, 0.8821, 0.679], ["O", "2i", 0.2987, 0.6537, 0.122], ["O", "2i", 0.3688, 0.8791, 0.3199], ["O", "2i", 0.3896, 0.4369, 0.2542], ["O", "2i", 0.4105, 0.6634, 0.5122]], "relaxed_in": "r²SCAN+rVV10", "starting_structure": "a measured one from the Crystallography Open Database"}, "values": {"neel_temperature_K": 2.9, "mean_field_temperature_K": 14, "curie_weiss_temperature_K": -14, "model_keeps_the_order": true, "magnon_bandwidth_meV": 1.3, "fastest_magnon_speed_km_per_s": 0.57, "mean_spins_with_what_they_induce_μB": {"Mn": 5.0}, "chief_couplings": [{"pair": "Mn–Mn", "distance_Å": 3.61, "neighbours": 1, "spins": "opposed", "J_meV": -0.83}, {"pair": "Mn–Mn", "distance_Å": 4.26, "neighbours": 1, "spins": "opposed", "J_meV": -2.42}, {"pair": "Mn–Mn", "distance_Å": 6.17, "neighbours": 1, "spins": "opposed", "J_meV": -0.31}]}, "ground_state": {"method": "r²SCAN+rVV10", "program": "dft", "energy_above_hull_meV_per_atom": 119, "magnetic_order": "antiferromagnetic"}, "notes_on_the_results": {"notes": ["They are fitted to E = −Σ J e·e over pairs of unit vectors, so a positive J favours parallel spins. There are 7 couplings, out to 9.3 Å, which take in those of longer bonds. Of the couplings, 4 are too small to tell from none, and taken as none. The fit misses the energies by 0.17 meV per spin, where those energies span 3.8 meV per spin. So large a misfit could hide weak couplings that matter, so the results are rough.", "All of one atom's couplings add up to: Mn +3.56 meV. In such a sum each counts as positive where it favours this order. In the model, parallel spins lie 3.6 meV per spin above this order, with the structure held.", "In the model this order is stable against every small turn, so no spiral, canting or other order lies lower.", "In one direction its order has next to no stiffness, since its layers or chains are hardly coupled or since couplings cancel, and a lone layer or chain of such spins never quite orders. So the Monte Carlo's figure is only an estimate: the temperature at which the order spreads across the finite sample that was simulated, or across one of its layers. Whether and where the real crystal orders would depend on its anisotropy and on quantum fluctuations, which are left out.", "The magnons are from linear spin-wave theory without anisotropy. The long waves' speed in the slowest direction couldn't be settled."]}, "run_times": {"this_property": ["r²SCAN+rVV10 single point, 18 runs (spin-polarised): from 16 s (52 atoms, 24 k-points) to 35 s (104 atoms, 12 k-points) on 16 vCPUs (AMD EPYC), summing to 7.7 min.", "UppASD, classical Heisenberg Monte Carlo temperature scan with the model's ground state and spin waves (2 spins and 3 couplings per cell, supercells of some thousands of spins): 47 s on 16 vCPUs (AMD EPYC).", "Together these used 2.3 vCPU-hours."]}}